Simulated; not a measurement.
{"formula": "AgCoS2", "space_group": "R-3m", "property": "dielectric response", "method": {"name": "r²SCAN perturbation theory, at 0 K", "program": "dft", "known_error": "In our tests against measurements, in r²SCAN, electronic permittivities over 5, in transition metals' compounds, were typically 16% too high (12 crystals), and static ones under 20 in those compounds were 13% off (10, mostly measured at room temperature)."}, "notes": ["In our tests on crystals that have gaps under 1.5 eV and no Pb or Bi, the electronic permittivity was up to 40% off.", "The indices and the reflectance, at normal incidence, hold well below the gap and above the vibrations, and the polarisability is by Clausius and Mossotti's relation. A single permittivity is a mean over directions, and the single index and the reflectance follow from the mean electronic permittivity. The principal indices are listed lowest first, and the birefringence is their spread.", "Tensors have x along a and y in the plane of a and b, and a Born tensor is that of the atom at its site's listed position, with a row for each direction of the field.", "The listed frequencies are harmonic, at Γ and transverse, with each degenerate set given once. Stability away from Γ wasn't calculated.", "The remaining notes are on the crystal's structure and ground state.", "r²SCAN puts Cu's and Ag's filled d levels too high, so such a compound's gap is typically 0.6 to 1.1 eV too narrow, and can close."], "caution": "Some of these results are doubtful; see the notes after them.", "structure": {"cell": {"a": 3.349, "c": 21.201}, "sites": [["Ag", "3a", 0, 0, 0], ["Co", "3b", 0, 0, 0.5], ["S", "6c", 0, 0, 0.1125]], "relaxed_in": "r²SCAN", "starting_structure": "a calculated one from the Open Quantum Materials Database"}, "values": {"static_permittivity": 13.0, "electronic_permittivity": 12.7, "ionic_permittivity": 0.34, "refractive_index": 3.56, "principal_refractive_indices": [3.432, 3.625, 3.625], "birefringence": 0.193, "reflectance_below_the_gap": 0.315, "electronic_polarisability_Å3_per_formula_unit": 13.0, "static_permittivity_tensor": [[13.4, 0, 0], [0, 13.4, 0], [0, 0, 12.2]], "electronic_permittivity_tensor": [[13.1, 0, 0], [0, 13.1, 0], [0, 0, 11.8]], "born_charges_e": [{"site": "Ag", "mean": 0.58, "tensor": [[0.34, 0, 0], [0, 0.34, 0], [0, 0, 1.06]]}, {"site": "Co", "mean": 0.01, "tensor": [[0.55, 0, 0], [0, 0.55, 0], [0, 0, -1.05]]}, {"site": "S", "mean": -0.3, "tensor": [[-0.44, 0, 0], [0, -0.44, 0], [0, 0, 0]]}], "infrared_active_frequencies_cm-1": [70, 219, 401, 407], "permittivity_that_each_adds": [0.15, 0.13, 0.05, 0.0], "other_optical_frequencies_cm-1": [287, 400], "highest_polar_longitudinal_frequency_cm-1": 408}, "ground_state": {"method": "r²SCAN", "program": "dft", "energy_above_hull_meV_per_atom": 0, "magnetic_order": "none"}, "notes_on_the_results": {"notes": ["The k-mesh may be coarse for the vibrations. It wasn't refined further, since a small error in their forces would change the static permittivity by under 4%.", "The least direct gap is only 1.23 eV in r²SCAN, whose gaps are usually too narrow, so the electronic permittivity and the figures that grow with it may be too large. In our tests r²SCAN's ε∞ was 7% above measurement in GaAs, but 29% in Cu₂O, whose band edge has d states.", "Of the 0.34 that the ions add to the mean permittivity, 0.15 comes from the vibration at 70 cm⁻¹ (kinetic energy 53% Ag, 25% Co and 21% S), 0.13 from that at 219 cm⁻¹ (48% Ag and 47% Co) and 0.05 from that at 401 cm⁻¹ (51% S and 49% Co). The polar vibrations' mean frequency, weighted by what each adds and taken over inverse squares, is 100 cm⁻¹.", "The lowest optical vibration's kinetic energy is 53% Ag, 25% Co and 21% S, and the highest one's 66% S and 28% Co.", "The structure's symmetry forbids piezoelectricity."]}, "run_times": {"this_property": ["r²SCAN DFPT Γ-point phonons, permittivity and Born charges with their ground state (4 atoms, 432 k-points, further k-points of its own for the field's response): 14 s on 16 vCPUs (AMD EPYC)."]}}